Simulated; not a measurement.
{"formula": "Os", "space_group": "P6_3/mmc", "property": "relaxed structure and ground state", "method": {"name": "B3LYP", "program": "dft", "in_general": "The crystal is relaxed with density functional theory in a plane-wave PAW code, using B3LYP, a hybrid functional that was fitted to molecules, with a fifth of exact exchange, with spin. DFT starts from a learned potential's guess (PET-MAD or PET-OMat) where that lies near the starting structure, and from the starting structure too where the guess goes far. A few collinear magnetic orders are tried wherever a moment survives, and the relaxation keeps the starting symmetry unless such an order lowers it. All this is at 0 K, for perfectly ordered crystals, without zero-point energy, spin–orbit coupling, a Hubbard U or long-range dispersion forces. Here r²SCAN relaxes each crystal first and searches its magnetic orders. B3LYP then relaxes it again on a coarser k-mesh, and its energy is corrected to the usual mesh by the change that r²SCAN shows between the two. In HSE06, where we tested it, that leaves an error of about 2 meV per atom in an insulator, and up to 20 in a metal. Where both functionals give a crystal no moments and a gap of over 0.15 eV, and r²SCAN shows that the coarser mesh displaces its structure, that is corrected in the same way."}, "notes": ["B3LYP began from r²SCAN's result, and ran on a coarser k-mesh. Its energy is corrected to the usual mesh by the change that r²SCAN shows between the two, which in a metal leaves it uncertain by 5 to 20 meV per atom."], "values": {"volume_Å3_per_atom": 14.37, "density_g_per_cm3": 21.98, "formation_energy_eV_per_atom": 0.0, "band_gap_eV": 0.0, "magnetic_order": "none"}, "structure": {"cell": {"a": 2.767, "c": 4.336}, "sites": [["Os", "2c", "1/3", "2/3", 0.25]], "relaxed_in": "B3LYP", "starting_structure": "a measured one from the Crystallography Open Database", "before_relaxation": {"space_group": "P6_3/mmc", "cell": {"a": 2.734, "c": 4.32}, "sites": [["Os", "2c", "1/3", "2/3", 0.25]]}}, "measured": ["Measured at an unlisted temperature: a = 2.734 Å and c = 4.320 Å (Zapiski Vserossijskogo Mineralogicheskogo Obshchestva 127, 41, 1998; COD 9017843). The relaxed volume is 2.8% larger."], "notes_on_the_results": {"notes": ["Relaxed Os: space group P6_3/mmc, 2 atoms in the primitive cell, 14.37 Å³ per atom, 21.98 g/cm³", "Neighbours: Os has 12 Os (6 at 2.69 and 6 at 2.77 Å) [anticuboctahedron].", "Formation energy: 0.000 eV per atom, from hcp Os (space group P6_3/mmc).", "Magnetism: no moments. No lower state with moments came from a search in r²SCAN, or from a start with high spins in B3LYP.", "r²SCAN had relaxed the crystal to 14.01 Å³ per atom.", "Band gap (B3LYP): none, so it is a metal."]}, "run_times": {"this_calculation": ["r²SCAN single point, 5 runs (2 atoms): from 2 s (1,764 k-points) to 16 s (2,250 k-points, spin-polarised, light settings) on 4 vCPUs (Intel Xeon), summing to 35 s.", "r²SCAN relaxation, 2 runs (2 atoms, 4 steps): 20 s (3,888 k-points) and 33 s (8,640 k-points) on 4 vCPUs (Intel Xeon).", "B3LYP single point, 3 runs (2 atoms, 1,764 k-points): from 47 s to 3.8 min (spin-polarised) on 16 vCPUs (Intel Xeon), summing to 8.0 min.", "B3LYP relaxation (2 atoms, 1,764 k-points, 5 steps): 89 s on 16 vCPUs (AMD EPYC).", "Together these used 2.6 vCPU-hours."]}}